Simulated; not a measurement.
{"formula": "Mn2ZnN", "space_group": "Cmcm", "property": "plasma frequency and Fermi velocity", "method": {"name": "r²SCAN", "program": "The DFT code and BoltzTraP2 26.3.1", "known_error": "In our tests on 28 metals, its plasma frequencies missed the measured ones by 13% in the median and were mostly too high, most of all in the magnets Fe and FeSn, at 1.7 and 2.6 times the measured."}, "notes": ["BoltzTraP2 interpolated the bands from 826 irreducible k-points. The sums over the Fermi surface are at 300 K, without spin–orbit coupling, averaged over magnetic domains. The plasma frequency is Drude's, unscreened. All electrons are taken to have one mean free path λ, which isn't calculated. Correlations that make electrons heavier are left out.", "These are the figures of the magnetic order that is given, and can change much with that order.", "The remaining notes are on the crystal's structure and ground state.", "r²SCAN can give a metal moments that are too large, or that the real one lacks, and can choose the wrong order.", "r²SCAN's large moments on Mn made several metals' volumes over 5% too large in our tests."], "caution": "The crystal's structure or ground state is in some doubt; see the notes after the results.", "values": {"plasma_frequency_eV": 2.81, "rms_fermi_velocity_1e5_m_per_s": 3.5, "resistivity_times_mean_free_path_1e-16_ohm_m2": 23.4, "lowest_plasma_frequency_eV": 2.64, "highest_plasma_frequency_eV": 3.1, "resistivity_times_mean_free_path_along_best_axis_1e-16_ohm_m2": 21.8, "resistivity_times_mean_free_path_along_worst_axis_1e-16_ohm_m2": 25.8}, "structure": {"cell": {"a": 2.85, "b": 15.996, "c": 4.122}, "sites": [["Mn", "4c", 0, 0.1125, 0.25], ["Mn", "4c", 0, 0.2929, 0.25], ["Zn", "4c", 0, 0.4591, 0.25], ["N", "4c", 0, 0.7009, 0.25]], "relaxed_in": "r²SCAN", "starting_structure": "a calculated one, made by putting other elements into a structure from the Materials Project or the Crystallography Open Database and relaxing it with the learned potential PET-OMat"}, "ground_state": {"method": "r²SCAN", "program": "dft", "energy_above_hull_meV_per_atom": 16, "magnetic_order": "antiferromagnetic"}, "notes_on_the_results": {"notes": ["The plasma frequency is 3.10 eV along a, 2.68 along c and 2.64 along b, with a root mean square of 2.81. On their own k-mesh, these sums have 0.29 states per eV and atom at the Fermi level.", "The resistivity times λ is 21.8 × 10⁻¹⁶ Ω m² along a, 23.0 along c and 25.8 along b, with a harmonic mean of 23.4.", "The remaining notes are on the crystal's structure and ground state.", "In its magnetic order, a distortion strains the crystal by up to 1.3% and shifts atoms by up to 0.07 Å, which is averaged out in the structure that is given."]}, "run_times": {"this_property": ["r²SCAN single point with band energies, 6 runs (16 atoms, 486 k-points, spin-polarised): from 33 s (bands at 320 k-points) to 1.7 min (bands at 413 k-points) on 16 vCPUs, summing to 5.8 min.", "BoltzTraP2, band interpolation and Boltzmann transport, 3 runs (16 atoms, 12 bands): from 4 s (117 irreducible k-points) to 7 s (826 irreducible k-points) on 4 vCPUs (Intel Xeon), summing to 15 s.", "Together these used 94 vCPU-minutes."]}}